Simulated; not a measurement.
{"formula": "Zr2Nb2Ru", "space_group": "I4/mmm", "property": "Mössbauer parameters", "of": {"nucleus": "99Ru"}, "method": {"name": "r²SCAN", "program": "dft", "known_error": "In our tests its isomer shifts missed 11 measured ones by 0.06 mm/s on average, of a range of 1.9."}, "notes": ["The parameters are for atoms at rest. Velocities are for the γ ray of 89.4 keV. The coupling is eQVzz, for the excited level's tabulated quadrupole moment Q of +231 mb (Stone, IAEA, INDC(NDS)-0833, 2021).", "The isomer shift is against Ru metal, from the density at the nucleus by a straight line that is fitted to the measured shifts of 11 sites. Four of those are complex ions, which we calculated in salts of our own choice. We haven't compared this nucleus's calculated couplings with measured ones."], "structure": {"cell": {"a": 3.318, "c": 16.901}, "sites": [["Zr", "4e", 0, 0, 0.405], ["Nb", "4e", 0, 0, 0.2064], ["Ru", "2a", 0, 0, 0]], "relaxed_in": "r²SCAN", "starting_structure": "a calculated one from the Alexandria database"}, "values": {"sites": {"Ru": {"isomer_shift_mm_per_s": -0.07, "quadrupole_coupling_mm_per_s": -0.35, "Vzz_1e21_V_per_m2": -4.51, "asymmetry": 0, "Vzz_axis": "along c"}}}, "ground_state": {"method": "r²SCAN", "program": "dft", "energy_above_hull_meV_per_atom": 29, "magnetic_order": "none"}, "notes_on_the_results": {"notes": ["By Löwdin's projections, Ru's d orbitals hold 7.44 electrons, and dxy + dx²−y² − (dxz + dyz)/2 − dz² is −0.03, with z along the axis of Vzz. These counts move charge from anions to cations, so they compare only between sites with like neighbours, and to about 0.03 electron. A positive imbalance makes Vzz more positive, but uneven p orbitals, which aren't counted, often outweigh it."]}, "run_times": {"this_property": ["r²SCAN single point with electric field gradients (5 atoms, 5,400 k-points): 12 s on 16 vCPUs (AMD EPYC).", "r²SCAN single point with electric field gradients (5 atoms, 2,048 k-points): 18 s on 4 vCPUs (AMD EPYC).", "r²SCAN single point (5 atoms, 1,125 k-points): 12 s on 4 vCPUs (AMD EPYC).", "Together these used 5.2 vCPU-minutes."]}}